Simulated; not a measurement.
{"formula": "La2Ce2O7", "space_group": "Fd-3m", "property": "orbital make-up of the electronic states", "method": {"name": "r²SCAN, with Löwdin's projections of the states", "program": "our DFT code", "known_error": "In our tests on 61 crystals, our DFT code and VASP agreed within 0.05 eV on a centre and 1 point on a share nine times in ten, but another choice of orbitals often changes a share by 10 to 60% of itself, and typically moves a centre by 0.1 eV, or by 0.3 for an early metal's d and 0.7 for a metal's p."}, "notes": ["Our DFT code projects the states on free atoms' orbitals, made orthogonal by Löwdin's method, and our own script averages over energy, so counts and shares are approximate.", "A shell's centre is the mean energy of the middle 80% of its filled states, over all its element's atoms, and its marks are the means around their 10% and 90% points. Its count includes its share of the bonds, so a formally empty shell has one too.", "What a shell has below the lowest energy that is counted, as in the 2s bands of N, O and F, is left out, so its count can be short.", "Energies are from the valence-band top, and states are counted down to −12 eV. A shell may have gaps between its marks, so its centre is a mean and needn't be a level. Weight in a distant band can pull a mark far out, and the centre too.", "The shares of the highest filled and the lowest empty state are means over any states that are degenerate with them. Those within 0.3 eV can differ, since a flatter band nearby can outweigh that state.", "The rest of the states lies in shells that aren't named, such as most elements' outer s, or in no orbital, as between the atoms. Most metals' empty p shells aren't projected on, so their neighbours' counts and shares take in part of that weight.", "The d shells of La and Ce are wide enough to take in part of the neighbours' states, so their weight in the filled states can be too high.", "The f shell of La is empty in the free atom, so its count is mixed in from other states, and its weight in the filled states depends much on the projection.", "These states are calculated without spin–orbit coupling, which would split Ce 4f.", "The remaining notes are on the crystal's structure and ground state.", "The gap in r²SCAN is typically 20 to 30% too narrow, by our tests."], "values": {"filled_shells": {"La 5d": {"electrons_per_atom": 1.1, "centre_eV": -1.87, "lower_mark_eV": -2.8, "upper_mark_eV": -0.8}, "La 4f": {"electrons_per_atom": 0.2, "centre_eV": -0.88, "lower_mark_eV": -2.0, "upper_mark_eV": -0.3}, "Ce 5d": {"electrons_per_atom": 1.4, "centre_eV": -2.3, "lower_mark_eV": -3.0, "upper_mark_eV": -1.2}, "Ce 4f": {"electrons_per_atom": 0.9, "centre_eV": -0.84, "lower_mark_eV": -2.0, "upper_mark_eV": -0.1}, "O 2p": {"electrons_per_atom": 4.7, "centre_eV": -1.41, "lower_mark_eV": -2.7, "upper_mark_eV": -0.3}}, "shares_within_0.3_eV_of_the_valence_band_top_percent": {"O 2p": 81, "Ce 4f": 11, "La 4f": 1, "Ce 5d": 1, "La 5d": 1, "the rest": 6}, "shares_within_0.3_eV_of_the_conduction_band_bottom_percent": {"Ce 4f": 97, "O 2p": 1, "Ce 5d": 1, "the rest": 1}, "shares_of_the_highest_filled_state_percent": {"O 2p": 81, "Ce 4f": 11, "La 4f": 2, "the rest": 6}, "shares_of_the_lowest_empty_state_percent": {"Ce 4f": 95, "Ce 5d": 2, "the rest": 2}}, "structure": {"origin_choice": 2, "cell": {"a": 11.188}, "sites": [["La", "16c", 0, 0, 0], ["Ce", "16d", 0.5, 0.5, 0.5], ["O", "8a", 0.125, 0.125, 0.125], ["O", "48f", 0.4058, 0.125, 0.125]], "relaxed_in": "r²SCAN", "starting_structure": "a calculated one from the Materials Project"}, "ground_state": {"method": "r²SCAN", "program": "our DFT code", "energy_above_hull_meV_per_atom": 15, "magnetic_order": "none"}, "run_times": {"this_property": ["Our DFT code, r²SCAN single point with density of states (22 atoms, 4×4×4 k-mesh, 9×9×9 k-mesh for the density of states): 21 s on 16 vCPUs (Intel Xeon)."]}}